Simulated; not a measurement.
{"formula": "La2NiPaS5", "space_group": "Cmc2_1", "property": "plasma frequency and Fermi velocity", "method": {"name": "r²SCAN", "program": "The DFT code and BoltzTraP2 26.3.1", "known_error": "In our tests on 28 metals, its plasma frequencies missed the measured ones by 13% in the median and were mostly too high, most of all in the magnets Fe and FeSn, at 1.7 and 2.6 times the measured."}, "notes": ["BoltzTraP2 interpolated the bands from 389 irreducible k-points. The sums over the Fermi surface are at 300 K, without spin–orbit coupling. The plasma frequency is Drude's, unscreened. All electrons are taken to have one mean free path λ, which isn't calculated. Correlations that make electrons heavier are left out.", "In reality an actinide's 5f bands are much changed by spin–orbit coupling and by correlation, which are left out, so these figures are only a rough guide wherever those bands reach the Fermi level.", "These are the figures of the magnetic order that is given, and can change much with that order.", "The remaining notes are on the crystal's structure and ground state.", "Few compounds of Pa have been made, so a missing competing phase is likelier than usual.", "A partly filled 5f shell has several states in r²SCAN, and a calculation can end in one that is up to 0.1 eV per atom above the lowest, with another gap and another ranking of the magnetic orders. In our tests, r²SCAN's volumes for metals with moments on uranium, plutonium or americium ran from 6% too small to 15% too large.", "The ground state's moments on protactinium are the spins alone, without the orbital moments that spin–orbit coupling brings. The real moments on protactinium, and their order, may be quite different, and in many such metals they vanish.", "DFT can miss strong correlation in the 5f bands of protactinium, so the real states at the Fermi level may be quite different.", "r²SCAN can give a metal moments that are too large, or that the real one lacks, and can choose the wrong order."], "caution": "Some of these results are doubtful; see the notes after them.", "structure": {"cell": {"a": 3.897, "b": 16.564, "c": 12.227}, "sites": [["La", "4a", 0, 0.1151, 0], ["La", "4a", 0, 0.1157, 0.3494], ["Ni", "4a", 0, 0.4416, 0.0708], ["Pa", "4a", 0, 0.1757, 0.6758], ["S", "4a", 0, 0.018, 0.6587], ["S", "4a", 0, 0.3039, 0.3358], ["S", "4a", 0, 0.3134, 0.0178], ["S", "4a", 0, 0.3414, 0.6737], ["S", "4a", 0, 0.4956, 0.4082]], "relaxed_in": "r²SCAN", "starting_structure": "a calculated one from the Alexandria database"}, "values": {"plasma_frequency_eV": 0.53, "rms_fermi_velocity_1e5_m_per_s": 1.58, "resistivity_times_mean_free_path_1e-16_ohm_m2": 338, "lowest_plasma_frequency_eV": 0.34, "highest_plasma_frequency_eV": 0.75, "resistivity_times_mean_free_path_along_best_axis_1e-16_ohm_m2": 198, "resistivity_times_mean_free_path_along_worst_axis_1e-16_ohm_m2": 607}, "ground_state": {"method": "r²SCAN", "program": "dft", "energy_above_hull_meV_per_atom": 81, "magnetic_order": "antiferromagnetic"}, "notes_on_the_results": {"notes": ["The plasma frequency is 0.75 eV along c, 0.42 along a and 0.34 along b, with a root mean square of 0.53. On their own k-mesh, these sums have 0.095 states per eV and atom at the Fermi level.", "The resistivity times λ is 198 × 10⁻¹⁶ Ω m² along c, 458 along a and 607 along b, with a harmonic mean of 338.", "In this method it has few carriers, whose number rests on a slight overlap of the bands, so these figures are only rough.", "The remaining notes are on the crystal's structure and ground state.", "The ground state's bands, in r²SCAN, touch or overlap only slightly, and that functional can close a real gap.", "Spin–orbit coupling takes the ground state's density of states at the Fermi level from 0.14 to 0.27 per eV per atom."]}, "run_times": {"this_property": ["r²SCAN single point with band energies, 5 runs (18 atoms, 240 k-points, spin-polarised): from 2.4 min (bands at 56 k-points) to 4.8 min (bands at 320 k-points) on 16 vCPUs (Intel Xeon), summing to 17 min.", "BoltzTraP2, band interpolation and Boltzmann transport, 3 runs (18 atoms, 14 bands): from 3 s (56 irreducible k-points) to 4 s (389 irreducible k-points) on 4 vCPUs (Intel Xeon), summing to 10 s.", "Together these used 4.6 vCPU-hours."]}}